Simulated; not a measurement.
{"formula": "Hf2TiNi4As4", "space_group": "Pm", "property": "orbital make-up of the electronic states", "method": {"name": "r²SCAN, with Löwdin's projections of the states", "program": "our DFT code", "known_error": "In our tests on 61 crystals, our DFT code and VASP agreed within 0.05 eV on a centre and 1 point on a share nine times in ten, but another choice of orbitals often changes a share by 10 to 60% of itself, and typically moves a centre by 0.1 eV, or by 0.3 for an early metal's d and 0.7 for a metal's p."}, "notes": ["Our DFT code projects the states on free atoms' orbitals, made orthogonal by Löwdin's method, and our own script averages over energy, so counts and shares are approximate.", "A shell's centre is the mean energy of the middle 80% of its filled states, over all its element's atoms, and its marks are the means around their 10% and 90% points. Its count includes its share of the bonds, so a formally empty shell has one too.", "Energies are from the Fermi level, and states are counted down to −12 eV, or −17 for Hf 5d, Ti 3d, As 4s and As 4p. A shell may have gaps between its marks, so its centre is a mean and needn't be a level. Weight in a distant band can pull a mark far out, and the centre too.", "Densities of states are of both spins, and are converged to about 5%, except beside narrow peaks and in dips. Those at the Fermi level are averaged over about 0.1 eV, so beside a steep edge they take in its tail.", "The rest of the states lies in shells that aren't named, such as most elements' outer s, or in no orbital, as between the atoms. Most metals' empty p shells aren't projected on, so their neighbours' counts and shares take in part of that weight.", "These states are calculated without spin–orbit coupling, which would split Hf 5d."], "structure": {"cell": {"a": 6.363, "b": 3.74, "c": 7.114, "beta": 90.27}, "sites": [["Hf", "1a", 0, 0, 0], ["Hf", "1a", 0.4941, 0, 0.142], ["Ti", "1b", 0.5482, 0.5, 0.5146], ["Ni", "1a", 0.4092, 0, 0.7629], ["Ni", "1a", 0.8908, 0, 0.3816], ["Ni", "1b", 0.1769, 0.5, 0.2656], ["Ni", "1b", 0.6611, 0.5, 0.8844], ["As", "1a", 0.2598, 0, 0.4606], ["As", "1a", 0.782, 0, 0.6922], ["As", "1b", 0.2811, 0.5, 0.9246], ["As", "1b", 0.7904, 0.5, 0.2089]], "relaxed_in": "r²SCAN", "starting_structure": "a calculated one from the Open Quantum Materials Database"}, "values": {"filled_shells": {"Hf 5d": {"electrons_per_atom": 3.2, "centre_eV": -3.37, "lower_mark_eV": null, "upper_mark_eV": -0.8}, "Ti 3d": {"electrons_per_atom": 2.9, "centre_eV": -2.36, "lower_mark_eV": -6.1, "upper_mark_eV": -0.5}, "Ni 3d": {"electrons_per_atom": 8.9, "centre_eV": -2.35, "lower_mark_eV": -4.2, "upper_mark_eV": -1.0}, "As 4s": {"electrons_per_atom": 1.5, "centre_eV": -12.37, "lower_mark_eV": -13.4, "upper_mark_eV": -8.5}, "As 4p": {"electrons_per_atom": 3.8, "centre_eV": -4.57, "lower_mark_eV": -6.7, "upper_mark_eV": -1.6}}, "states_at_the_fermi_level_per_eV_per_atom": 0.19, "mean_states_per_eV_per_atom_in_ranges_from_the_fermi_level": {"−1.5 to 0 eV": 0.65, "−0.3 to 0 eV": 0.18, "0 to 0.3 eV": 0.59, "0 to 1.5 eV": 0.6}, "shares_at_the_fermi_level_percent": {"Ni 3d": 34, "Ti 3d": 24, "Hf 5d": 24, "As 4p": 12, "As 4s": 1, "the rest": 5}, "states_at_the_fermi_level_per_eV_per_atom_of_its_element": {"Hf 5d": 0.25, "Ti 3d": 0.5, "Ni 3d": 0.17, "As 4s": 0.005, "As 4p": 0.06}}, "ground_state": {"method": "r²SCAN", "program": "our DFT code", "energy_above_hull_meV_per_atom": 24, "magnetic_order": "none"}, "notes_on_the_results": {"notes": ["Part of Hf 5d lies far down, among the s bands, which pull its lower mark down to −9.0 eV, so that isn't given as a value.", "Within 1.5 eV of the Fermi level the density of states, per eV and atom and averaged over about 0.1 eV, is highest (1.07) at −0.65 eV. Within 1.5 eV of the Fermi level it is lowest (0.16) at −0.10 eV.", "The remaining notes are on the crystal's structure and ground state.", "The crystal lies 24 meV per atom above another structure of this formula, one from OQMD in space group Pm too but with its atoms arranged differently."]}, "run_times": {"this_property": ["Our DFT code, r²SCAN single point with density of states (11 atoms, 300 k-points, 1,782-point k-mesh for the density of states): 1.7 min on 16 vCPUs (AMD EPYC)."]}}